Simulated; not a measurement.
{"formula": "CaY2Au4Zn", "space_group": "R-3m", "property": "optical response and colour of a metal", "method": {"name": "r²SCAN", "program": "dft", "known_error": "In our tests on 21 metals, its reflectance near 633 nm missed the measured one by 4 percentage points in the median, but by 19 to 28 in copper, TiN and AuAl₂, and in an earlier test by 38 in VN."}, "notes": ["The spectrum is that of independent particles, without local fields or spin–orbit coupling. The free electrons' damping isn't calculated, but taken as 0.1 eV. The transitions between bands are smeared by 0.1 eV, and their lifetimes, which would smooth peaks and dips, are left out.", "A reflectance is a flat surface's at normal incidence, and the colour is that of its mirror reflection in daylight. They and ε are means over polarisations. The film is free-standing and has that mean ε, and the sunlight is AM1.5G. The sphere is far smaller than the wavelength, and a value for a range is a mean over photon energy.", "r²SCAN puts the filled d bands of Au too high, so any transitions from them begin too low, in a true metal by some tenths of an eV.", "The lowest plasmon is taken as the first energy at which ε₁ rises through zero with an ε₂ under 2, or under 5 if that zero is sharp. The strongest peak of energy loss can lie far higher. Over 8 eV ε₁ often grazes zero, so the plasmon can be many eV wide, and another zero could have counted. Its energy hasn't been tested against measurement."], "values": {"unscreened_plasma_energy_of_free_electrons_eV": 4.49, "least_unscreened_plasma_energy_over_polarisations_eV": 4.42, "polarisation_of_plasmon_and_onset": "none, as they are those of the mean ε", "lowest_plasmon_eV": 11.96, "interband_onset_eV": null, "reflectance_percent": {"450 nm": 51, "550 nm": 55, "633 nm": 61, "650 nm": 63}, "permittivity_at_633_nm": {"ε1": -7.3, "ε2": 11}, "interband_ε2": {"0.5 eV": 90, "0.75 eV": 55, "1 eV": 35, "1.25 eV": 24, "1.5 eV": 14, "2 eV": 10, "3 eV": 7.1, "5 eV": 5.6}, "plasmonic_quality_−ε1/ε2_at_633_nm": 0.68, "colour_CIELAB": {"L*": 79, "a*": 2, "b*": 5, "C*": 5}, "sunlight_absorbed_by_an_opaque_piece_percent": 33, "daylight_through_a_10_nm_film_percent": 37, "width_of_hyperbolic_range_eV": 0.0, "absorption_of_a_small_sphere_in_water_um2_per_um3": {"400 to 700 nm": 27, "700 to 1350 nm": 4.8}, "mean_interband_ε2_from_800_to_2500_nm": 39}, "structure": {"cell": {"a": 4.946, "c": 24.123}, "sites": [["Ca", "3a", 0, 0, 0], ["Y", "6c", 0, 0, 0.2431], ["Au", "6c", 0, 0, 0.1226], ["Au", "6c", 0, 0, 0.3814], ["Zn", "3b", 0, 0, 0.5]], "relaxed_in": "r²SCAN", "starting_structure": "a calculated one from the Alexandria database"}, "ground_state": {"method": "r²SCAN", "program": "dft", "energy_above_hull_meV_per_atom": 88, "magnetic_order": "none"}, "notes_on_the_results": {"notes": ["The free electrons' plasma energy is 4.49 eV (4.4 across c and 4.6 along c). The mean ε₁ first rises through zero at 4.18 eV, but with an ε₂ of 5.8 that is too damped to count as a plasmon. The lowest zero that is sharp, or has little loss, is the plasmon at 11.96 eV.", "The mean ε₂ of the transitions between bands is already over 1 at 0.3 eV, the lowest energy that is looked at, so no onset is given. A clear window, in which it stays under 1 just above the plasmon, is looked for only where the plasmon lies under 5 eV.", "At 633 nm, depending on the polarisation, it reflects 62% across c and 59% along c, a contrast of 4 points by the unrounded values.", "The absorption of a small sphere of it in water has no strong, clear peak between 0.5 and 5 eV, but rises to 69 μm² per μm³ by 5 eV. The sphere's plasmon needs ε₁ near −3.5 and a small ε₂.", "From 3.79 eV to 5.60 eV, ε₁ is negative for one polarisation and positive for another, and that is the widest of several such stretches. But to count as hyperbolic it has to be larger in size than ε₂ in both, and no such range is 0.05 eV wide. Within that stretch it comes nearest at 4.67 eV, where ε is 0.79 + 6.2i across c and −0.77 + 5.9i along c."]}, "run_times": {"this_property": ["r²SCAN single point with independent-particle optics (8 atoms, 392 k-points, 125 bands, k·p interpolation between the k-points): 97 s on 4 vCPUs (AMD EPYC)."]}}